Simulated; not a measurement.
{"series": "Ions by the loss of iPr-amd from M(iPr-amd), in the gas", "what_changes": "the central atom, M", "about": "These values are gathered from the members' own records, and the series may have further members that aren't given here. A pair of members is compared in the methods that have both. The methods disagree on it if two put it in opposite orders, each by more than any stated margin, and it's otherwise too close to tell if one is within that margin. Signs are counted likewise. A percentage is null where the mean size is within the margin. Agreement between methods doesn't show that they're right.", "quantities": [{"quantity": "the threshold at 0 K of dissociative attachment, with the electron on what is lost, in eV", "methods_and_checks": ["A threshold is the least energy that an electron has to bring for the parts at rest, with no barrier or resonance calculated, and a negative one means that the step gives out energy. Single points in PySCF, in a triple-zeta basis with diffuse functions (quadruple zeta for CCSD(T)), on ωB97X-D3(BJ) structures, with a shared spin–orbit shift and, unless the value is vertical, zero-point energy. A member may never have been made. Each ion has the lowest form that any start reached. Other isomers weren't searched for, and may lie lower. Thresholds of attachment aren't checked against measurements."], "members": [{"member": "e⁻ + Mg(iPr-amd) → Mg + iPr-amd⁻", "ωB97M-V": 0.38, "PBE0-D3(BJ)": 0.75, "r²SCAN-D4": 0.85, "B2GP-PLYP-D3(BJ)": 0.69}, {"member": "e⁻ + Mn(iPr-amd) → Mn + iPr-amd⁻", "ωB97M-V": 0.65, "PBE0-D3(BJ)": 1.14, "r²SCAN-D4": 1.36, "B2GP-PLYP-D3(BJ)": 0.85}, {"member": "e⁻ + Fe(iPr-amd) → Fe + iPr-amd⁻", "note": "The quartet of Fe(iPr-amd) lies too close to its sextet to be sure of its spin.", "ωB97M-V": 0.74, "PBE0-D3(BJ)": 1.15, "r²SCAN-D4": 1.31, "B2GP-PLYP-D3(BJ)": 0.91}, {"member": "e⁻ + Co(iPr-amd) → Co + iPr-amd⁻", "note": "In the reference determinant of B2GP-PLYP-D3(BJ), Co(iPr-amd) is a mixture of spins (⟨S²⟩ is 2.98, against 2.00 for a pure triplet), which makes B2GP-PLYP-D3(BJ) less sure. In B2GP-PLYP-D3(BJ), Co(iPr-amd) slid away from the electronic state that it started in.", "ωB97M-V": 1.37, "PBE0-D3(BJ)": 1.21, "r²SCAN-D4": 1.26, "B2GP-PLYP-D3(BJ)": 0.67}, {"member": "e⁻ + Rh(iPr-amd) → Rh + iPr-amd⁻", "note": "The triplet of Rh(iPr-amd) lies too close to its singlet to be sure of its spin. In ωB97M-V, Rh(iPr-amd) is a mixture of spins (⟨S²⟩ is 0.16, against 0.00 for a pure singlet), and no energy is corrected for that. Its own record has more doubts.", "ωB97M-V": 1.26, "PBE0-D3(BJ)": 1.11, "r²SCAN-D4": 1.19, "B2GP-PLYP-D3(BJ)": 1.16}, {"member": "e⁻ + Ir(iPr-amd) → Ir + iPr-amd⁻", "note": "The spin–orbit shift, which is only rough for a transition metal's ions, is 0.34 eV for this value.", "ωB97M-V": 1.2, "PBE0-D3(BJ)": 1.3, "r²SCAN-D4": 1.41, "B2GP-PLYP-D3(BJ)": 1.51}, {"member": "e⁻ + Ni(iPr-amd) → Ni + iPr-amd⁻", "note": "In r²SCAN-D4, Ni slid away from the electronic state that it started in.", "ωB97M-V": 1.41, "PBE0-D3(BJ)": 1.34, "r²SCAN-D4": 1.41, "B2GP-PLYP-D3(BJ)": 1.46}], "agreement": {"margin": 0.05, "all methods": {"on_each_member's_sign": {"agree": 7, "disagree": 0}, "on_each_pair's_order": {"agree": 8, "disagree": 7, "too_close_to_tell": 6}}, "PBE0-D3(BJ) against ωB97M-V": {"on_each_member's_sign": {"agree": 7, "disagree": 0}, "on_each_pair's_order": {"agree": 14, "disagree": 2, "too_close_to_tell": 5}, "mean_difference": 0.141, "mean_absolute_difference_as_percent_of_the_mean_size": 25.0, "mean_absolute_difference_in_changes_between_members_as_percent_of_their_mean_size": 69.5}, "r²SCAN-D4 against ωB97M-V": {"on_each_member's_sign": {"agree": 7, "disagree": 0}, "on_each_pair's_order": {"agree": 10, "disagree": 5, "too_close_to_tell": 6}, "mean_difference": 0.254, "mean_absolute_difference_as_percent_of_the_mean_size": 30.5, "mean_absolute_difference_in_changes_between_members_as_percent_of_their_mean_size": 83.4}, "B2GP-PLYP-D3(BJ) against ωB97M-V": {"on_each_member's_sign": {"agree": 7, "disagree": 0}, "on_each_pair's_order": {"agree": 13, "disagree": 5, "too_close_to_tell": 3}, "mean_difference": 0.0343, "mean_absolute_difference_as_percent_of_the_mean_size": 26.2, "mean_absolute_difference_in_changes_between_members_as_percent_of_their_mean_size": 79.2}}}, {"quantity": "the threshold at 0 K of dissociative ionisation, in eV", "methods_and_checks": ["A threshold is the least energy that an electron has to bring for the parts at rest, with no barrier or resonance calculated, and a negative one means that the step gives out energy. Single points in PySCF, in a triple-zeta basis with diffuse functions (quadruple zeta for CCSD(T)), on ωB97X-D3(BJ) structures, with a shared spin–orbit shift and, unless the value is vertical, zero-point energy. A member may never have been made. Each ion has the lowest form that any start reached. Other isomers weren't searched for, and may lie lower. The check that follows covers only the members that are marked as within it. On 16 measured thresholds of dissociative ionisation (of halomethanes, three hydrides and three carbonyls), ωB97M-V is off by a mean of 0.25 eV (2.1%), which passes the limit of 3% that was set beforehand, as do its trends."], "members": [{"member": "e⁻ + Mg(iPr-amd) → Mg⁺ + iPr-amd + 2 e⁻", "ωB97M-V": 9.97, "PBE0-D3(BJ)": 10.1, "r²SCAN-D4": 10.02, "B2GP-PLYP-D3(BJ)": 10.22}, {"member": "e⁻ + Mn(iPr-amd) → Mn⁺ + iPr-amd + 2 e⁻", "ωB97M-V": 10.11, "PBE0-D3(BJ)": 10.05, "r²SCAN-D4": 10.11, "B2GP-PLYP-D3(BJ)": 10.2}, {"member": "e⁻ + Fe(iPr-amd) → Fe⁺ + iPr-amd + 2 e⁻", "note": "The methods disagree on the spin of Fe⁺: the quartet is lower in ωB97M-V, by up to 0.13 eV. The relaxed Fe⁺ is taken as the sextet in every method. The quartet of Fe(iPr-amd) lies too close to its sextet to be sure of its spin.", "ωB97M-V": 10.7, "PBE0-D3(BJ)": 10.58, "r²SCAN-D4": 10.83, "B2GP-PLYP-D3(BJ)": 10.7}, {"member": "e⁻ + Co(iPr-amd) → Co⁺ + iPr-amd + 2 e⁻", "note": "In the reference determinant of B2GP-PLYP-D3(BJ), Co(iPr-amd) is a mixture of spins (⟨S²⟩ is 2.98, against 2.00 for a pure triplet), which makes B2GP-PLYP-D3(BJ) less sure. In B2GP-PLYP-D3(BJ), Co(iPr-amd) slid away from the electronic state that it started in.", "ωB97M-V": 10.52, "PBE0-D3(BJ)": 10.62, "r²SCAN-D4": 11.02, "B2GP-PLYP-D3(BJ)": 10.08}, {"member": "e⁻ + Rh(iPr-amd) → Rh⁺ + iPr-amd + 2 e⁻", "note": "The triplet of Rh(iPr-amd) lies too close to its singlet to be sure of its spin. In ωB97M-V, Rh(iPr-amd) is a mixture of spins (⟨S²⟩ is 0.16, against 0.00 for a pure singlet), and no energy is corrected for that. Its own record has more doubts.", "ωB97M-V": 10.26, "PBE0-D3(BJ)": 10.42, "r²SCAN-D4": 10.69, "B2GP-PLYP-D3(BJ)": 10.55}, {"member": "e⁻ + Ir(iPr-amd) → Ir⁺ + iPr-amd + 2 e⁻", "note": "The methods disagree on the spin of Ir⁺: the triplet is lower in ωB97M-V, by up to 0.13 eV. The relaxed Ir⁺ is taken as the quintet in every method.", "ωB97M-V": 11.96, "PBE0-D3(BJ)": 11.94, "r²SCAN-D4": 12.04, "B2GP-PLYP-D3(BJ)": 12.3}, {"member": "e⁻ + Ni(iPr-amd) → Ni⁺ + iPr-amd + 2 e⁻", "ωB97M-V": 10.81, "PBE0-D3(BJ)": 10.95, "r²SCAN-D4": 11.48, "B2GP-PLYP-D3(BJ)": 11.09}], "agreement": {"margin": 0.05, "all methods": {"on_each_member's_sign": {"agree": 7, "disagree": 0}, "on_each_pair's_order": {"agree": 16, "disagree": 4, "too_close_to_tell": 1}}, "PBE0-D3(BJ) against ωB97M-V": {"on_each_member's_sign": {"agree": 7, "disagree": 0}, "on_each_pair's_order": {"agree": 19, "disagree": 0, "too_close_to_tell": 2}, "mean_difference": 0.0471, "mean_absolute_difference_as_percent_of_the_mean_size": 1.0, "mean_absolute_difference_in_changes_between_members_as_percent_of_their_mean_size": 17.8}, "r²SCAN-D4 against ωB97M-V": {"on_each_member's_sign": {"agree": 7, "disagree": 0}, "on_each_pair's_order": {"agree": 20, "disagree": 1}, "mean_difference": 0.266, "mean_absolute_difference_as_percent_of_the_mean_size": 2.5, "mean_absolute_difference_in_changes_between_members_as_percent_of_their_mean_size": 41.7}, "B2GP-PLYP-D3(BJ) against ωB97M-V": {"on_each_member's_sign": {"agree": 7, "disagree": 0}, "on_each_pair's_order": {"agree": 17, "disagree": 3, "too_close_to_tell": 1}, "mean_difference": 0.116, "mean_absolute_difference_as_percent_of_the_mean_size": 2.3, "mean_absolute_difference_in_changes_between_members_as_percent_of_their_mean_size": 39.8}}}, {"quantity": "the threshold at 0 K of dissociative attachment, with the electron on what remains, in eV", "methods_and_checks": ["A threshold is the least energy that an electron has to bring for the parts at rest, with no barrier or resonance calculated, and a negative one means that the step gives out energy. Single points in PySCF, in a triple-zeta basis with diffuse functions (quadruple zeta for CCSD(T)), on ωB97X-D3(BJ) structures, with a shared spin–orbit shift and, unless the value is vertical, zero-point energy. A member may never have been made. Each ion has the lowest form that any start reached. Other isomers weren't searched for, and may lie lower. Thresholds of attachment aren't checked against measurements."], "members": [{"member": "e⁻ + Fe(iPr-amd) → Fe⁻ + iPr-amd", "note": "The quartet of Fe(iPr-amd) lies too close to its sextet to be sure of its spin.", "ωB97M-V": 2.52, "PBE0-D3(BJ)": 2.69, "r²SCAN-D4": 2.63, "B2GP-PLYP-D3(BJ)": 2.84}, {"member": "e⁻ + Co(iPr-amd) → Co⁻ + iPr-amd", "note": "In the reference determinant of B2GP-PLYP-D3(BJ), Co(iPr-amd) is a mixture of spins (⟨S²⟩ is 2.98, against 2.00 for a pure triplet), which makes B2GP-PLYP-D3(BJ) less sure. In B2GP-PLYP-D3(BJ), Co(iPr-amd) slid away from the electronic state that it started in.", "ωB97M-V": 2.27, "PBE0-D3(BJ)": 2.12, "r²SCAN-D4": 2.13, "B2GP-PLYP-D3(BJ)": 1.79}, {"member": "e⁻ + Rh(iPr-amd) → Rh⁻ + iPr-amd", "note": "The triplet of Rh(iPr-amd) lies too close to its singlet to be sure of its spin. In ωB97M-V, Rh(iPr-amd) is a mixture of spins (⟨S²⟩ is 0.16, against 0.00 for a pure singlet), and no energy is corrected for that. Its own record has more doubts.", "ωB97M-V": 2.15, "PBE0-D3(BJ)": 1.98, "r²SCAN-D4": 1.97, "B2GP-PLYP-D3(BJ)": 2.18}, {"member": "e⁻ + Ir(iPr-amd) → Ir⁻ + iPr-amd", "ωB97M-V": 1.7, "PBE0-D3(BJ)": 1.67, "r²SCAN-D4": 1.61, "B2GP-PLYP-D3(BJ)": 1.99}, {"member": "e⁻ + Ni(iPr-amd) → Ni⁻ + iPr-amd", "ωB97M-V": 2.24, "PBE0-D3(BJ)": 2.11, "r²SCAN-D4": 2.23, "B2GP-PLYP-D3(BJ)": 2.45}], "agreement": {"margin": 0.05, "all methods": {"on_each_member's_sign": {"agree": 5, "disagree": 0}, "on_each_pair's_order": {"agree": 7, "disagree": 2, "too_close_to_tell": 1}}, "PBE0-D3(BJ) against ωB97M-V": {"on_each_member's_sign": {"agree": 5, "disagree": 0}, "on_each_pair's_order": {"agree": 9, "disagree": 0, "too_close_to_tell": 1}, "mean_difference": -0.062, "mean_absolute_difference_as_percent_of_the_mean_size": 6.0, "mean_absolute_difference_in_changes_between_members_as_percent_of_their_mean_size": 45.5}, "r²SCAN-D4 against ωB97M-V": {"on_each_member's_sign": {"agree": 5, "disagree": 0}, "on_each_pair's_order": {"agree": 9, "disagree": 0, "too_close_to_tell": 1}, "mean_difference": -0.062, "mean_absolute_difference_as_percent_of_the_mean_size": 4.9, "mean_absolute_difference_in_changes_between_members_as_percent_of_their_mean_size": 40.3}, "B2GP-PLYP-D3(BJ) against ωB97M-V": {"on_each_member's_sign": {"agree": 5, "disagree": 0}, "on_each_pair's_order": {"agree": 7, "disagree": 2, "too_close_to_tell": 1}, "mean_difference": 0.074, "mean_absolute_difference_as_percent_of_the_mean_size": 12.2, "mean_absolute_difference_in_changes_between_members_as_percent_of_their_mean_size": 105.7}}}]}